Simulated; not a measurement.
{"formula": "CaV4O4(PO4)4", "space_group": "P-1", "property": "relaxed structure and formation energy", "method": {"name": "r²SCAN+U (U = 1 eV on V)", "program": "dft", "known_error": "On oxides and halides with a U in our tests, it missed measured formation enthalpies by 0.03 eV per atom and volumes by 1% on average. Its competing phases and elements may have used any of our builds. Put on one zero, their energies agreed within 0.13 meV per atom in nine of ten, but about one magnetic run in fifty ended in another state."}, "notes": ["A learned potential took the relaxation's first steps, and DFT finished it. No distortion of lower symmetry was looked for, except any that an order of spins or orbitals brings, so the crystal may be unstable against one.", "The hull is built from a list of measured and predicted phases of these elements, in the same method. Most of those were relaxed by a learned potential and then loosely by DFT, which in a few left the potential's cell as it was.", "The energies of the metals with a U, and of O₂, F₂ and Cl₂, each have a shift that is fitted to measured formation enthalpies.", "A label such as V1 counts that element's sites, in the structure's order.", "The formation energy is relative to fcc Ca, V's fitted energy, black P (measured enthalpies usually start from red P or else from white P, which lies higher) and O₂'s fitted energy.", "In our tests on six oxides and oxyhalides of Ti or V with one d electron, the gap in r²SCAN with a U was 0.1 to 0.7 eV too narrow in three, but about 0.8 too wide in the three whose measured gaps are only 0.1 to 0.2 eV.", "r²SCAN+U can choose the wrong magnetic order, or give one to a crystal that really has none.", "A U can give moments to a compound with one d electron that really has none, as it does the metal SrVO₃, and VO₂, whose ions really pair."], "caution": "Some of these results are doubtful; see the notes after them.", "values": {"formation_energy_eV_per_atom": -2.487, "energy_above_hull_meV_per_atom": 81, "band_gap_eV": 0.19, "gap_is_direct": false, "least_direct_gap_eV": 0.43, "density_g_per_cm3": 3.38, "volume_Å3_per_atom": 11.64, "magnetic_order": "ferromagnetic", "kind_of_order_is_decided_in_this_method": false, "net_moment_μB_per_formula_unit": 2.0, "dimensions_of_bonding": 3, "is_polar": false, "nearest_neighbours_Å": {"P–O": 1.52, "V–O": 1.74, "Ca–O": 2.26}, "neighbours": {"Ca": "6 O (2 at 2.26, 2 at 2.30 and 2 at 2.38 Å) [2 more O at 3.20 Å]", "V1 and V2": "6 O at 1.77 to 1.98 Å [VO₆ octahedron, uneven bonds, angles 87 to 93°]", "V3": "6 O at 1.74 to 2.07 Å [VO₆ octahedron, uneven bonds, angles 77 to 108°]", "P1 and P2": "4 O at 1.52 to 1.54 Å", "O1": "2 V at 1.74 and 1.81 Å (149° apart)", "O2, O4, O6, O8, O9 and O10": "1 P at 1.52 to 1.54 Å and 1 V at 1.82 to 1.98 Å (P–O–V 135 to 161°)", "O3": "2 V at 1.77 and 2.00 Å (145° apart) and 1 Ca at 2.38 Å", "O5 and O7": "1 P at 1.54 Å, 1 V at 2.04 to 2.07 Å and 1 Ca at 2.26 to 2.30 Å"}, "shortest_distances_of_other_pairs_Å": {"Ca–V": 3.0, "V–V": 3.42}, "lowest_mixture_of_other_formulas": [{"formula": "Ca(VO)2(PO4)2", "space_group": "Fdd2", "share_of_atoms": 0.517, "formation_energy_eV_per_atom": -2.728, "structure_is_from": "the Materials Project"}, {"formula": "VO(PO4)", "space_group": "P4/n", "share_of_atoms": 0.483, "formation_energy_eV_per_atom": -2.397, "structure_is_from": "the Materials Project"}], "energy_above_that_mixture_meV_per_atom": 81}, "structure": {"cell": {"a": 5.214, "b": 7.226, "c": 10.21, "alpha": 70.95, "beta": 76.1, "gamma": 69.73}, "sites": [["Ca", "1a", 0, 0, 0], ["V", "1b", 0, 0, 0.5], ["V", "1e", 0.5, 0.5, 0], ["V", "2i", 0.0746, 0.7043, 0.2836], ["P", "2i", 0.2963, 0.5777, 0.7097], ["P", "2i", 0.4239, 0.0364, 0.2193], ["O", "2i", 0.0062, 0.1946, 0.5736], ["O", "2i", 0.0951, 0.4948, 0.6732], ["O", "2i", 0.2233, 0.6487, 0.0965], ["O", "2i", 0.2211, 0.8073, 0.6377], ["O", "2i", 0.2476, 0.9404, 0.1753], ["O", "2i", 0.2603, 0.5446, 0.8692], ["O", "2i", 0.272, 0.0939, 0.7965], ["O", "2i", 0.3191, 0.0383, 0.3732], ["O", "2i", 0.4009, 0.2507, 0.1202], ["O", "2i", 0.4087, 0.5233, 0.3483]], "relaxed_in": "r²SCAN+U (U = 1 eV on V)", "before_relaxation": {"source": "a calculated one from the Alexandria database", "space_group": "P-1", "cell": {"a": 5.296, "b": 7.353, "c": 10.368, "alpha": 70.76, "beta": 75.83, "gamma": 69.64}, "sites": [["Ca", "1a", 0, 0, 0], ["V", "1b", 0, 0, 0.5], ["V", "1e", 0.5, 0.5, 0], ["V", "2i", 0.0686, 0.7069, 0.281], ["P", "2i", 0.3072, 0.5776, 0.7063], ["P", "2i", 0.4195, 0.0393, 0.2155], ["O", "2i", 0.0112, 0.1899, 0.5745], ["O", "2i", 0.1122, 0.4897, 0.6739], ["O", "2i", 0.2173, 0.6496, 0.0963], ["O", "2i", 0.2301, 0.8046, 0.6308], ["O", "2i", 0.2497, 0.9395, 0.1729], ["O", "2i", 0.2695, 0.5524, 0.8645], ["O", "2i", 0.2758, 0.0858, 0.7989], ["O", "2i", 0.3134, 0.0441, 0.3677], ["O", "2i", 0.3929, 0.2512, 0.1146], ["O", "2i", 0.3966, 0.5187, 0.3493]]}}, "notes_on_the_results": {"notes": ["Through its 6 O, Ca shares faces with 2 V, and corners with 2 V and 4 P. Through its 6 O, V1 shares corners with 2 V (V–O–V 149°) and 4 P. Through its 6 O, V2 shares corners with 2 Ca, 2 V (V–O–V 145°) and 4 P. Through its 6 O, V3 shares a face with 1 Ca, and corners with 2 V (V–O–V 145 to 149°) and 4 P. Through its 4 O, P1 shares corners with 4 V. Through its 4 O, P2 shares corners with 2 Ca and 4 V.", "No other structure of this formula was found to lie lower.", "The magnetic order is undecided, since the lowest states are too close to rank with confidence.", "Occupations of the d shells' natural orbitals, out of 1 for each spin, with U = 1 eV on V: V1, majority 0.48, 0.36, 0.34, 0.26 × 2 and minority 0.35, 0.33, 0.24, 0.22, 0.21; V2, majority 0.38, 0.34, 0.32, 0.29, 0.23 and minority 0.38, 0.33, 0.31, 0.27, 0.22; V3, majority 0.92, 0.34, 0.31, 0.25, 0.23 and minority 0.30, 0.26, 0.21, 0.18, 0.12.", "The electrons with a U may settle in several states, and this is the lowest that a search found in this cell.", "The band gap is indirect, from the zone-boundary point k = (0.5, 0, 0.5) to Γ. Both edges of the gap belong to the majority spin. The least direct gap within one spin lies at the zone-boundary point k = (0.5, 0, 0.5). Here k is in the reciprocal axes of the conventional cell."]}, "run_times": {"relaxation_and_ground_state": ["The learned potential PET-OMat, first guess at the structure, which DFT may not use (29 atoms): 14 s on 4 vCPUs (AMD EPYC).", "r²SCAN+U single point, 26 runs: from 7 s (29 atoms, 18 k-points, spin-polarised, light settings) to 68 s (29 atoms, 120 k-points, spin-polarised) on 16 vCPUs (AMD EPYC), summing to 16 min.", "r²SCAN+U search for the lowest filling of the orbitals, 2 runs (29 atoms, 8 k-points, spin-polarised, light settings): 31 s to 2.0 min each on 4 vCPUs (AMD EPYC).", "r²SCAN+U relaxation, 4 runs (29 atoms): from 31 s (64 k-points, 7 steps) to 91 s (64 k-points, spin-polarised, 8 steps) on 16 vCPUs (AMD EPYC), summing to 3.6 min.", "r²SCAN+U single point with band energies, 3 runs (29 atoms, 120 k-points, spin-polarised): from 34 s (bands at 30 k-points) to 71 s (bands at 237 k-points) on 16 vCPUs (AMD EPYC), summing to 2.4 min.", "Together these used 5.9 vCPU-hours."]}}